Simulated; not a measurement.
{"formula": "Ca3SbBO3", "space_group": "P6_3/mmc", "property": "point defect", "of": {"defect": "N on O's site"}, "method": {"name": "r²SCAN supercell at one k-point, searched from several starting structures in PBEsol, relaxed in VASP, given its energies by single points in our DFT code, corrected for its size, and set against HSE06's band edges", "program": "VASP 6.6.1 for the supercells' structures, with our DFT code for their energies, our DFT code for the band edges and the permittivity, and pydefect 0.10.1 for the correction", "known_error": "Twenty-four acceptors' levels were 0.26 eV from measured ones on average, and mostly too deep, and localised holes were up to 0.8 eV too deep; formation energies were 0.5 eV off for Schottky and Frenkel pairs, nearly all in halides, and a like calculation of neutral oxygen vacancies was 0.8 eV off. All those tests but the oxygen vacancies' had VASP's energies for the supercells, and not our DFT code's. The cells weren't relaxed again in our DFT code, which would usually change the energies only slightly. A capture's relaxation and emission peak are more sensitive to that."}, "notes": ["Charges from +1 to −1 were calculated, in a supercell of 64 atoms whose images lie 10.3 Å apart. There, at one mean-value k-point, away from Γ, VASP relaxed eight defect structures with PBEsol, and then, with r²SCAN, the best at each charge that the defect held. A relaxation stops, often at its first step in the second functional, once it is predicted to gain under 4 meV more in the first or 8 meV in the second, and that gain is counted. One that runs out of steps may have up to 50 meV left. The size correction (after Kumagai and Oba) uses a static permittivity of 10.0 to 13.8 by axis.", "The remaining notes are on the crystal's structure and ground state.", "The gap in r²SCAN is typically 20 to 30% too narrow, by our tests.", "With spin–orbit coupling a gap in r²SCAN is usually too narrow, so it needn't be nearer the real one than the gap without."], "caution": "Some of these results are doubtful; see the notes after them.", "structure": {"cell": {"a": 5.132, "c": 12.781}, "sites": [["Ca", "2b", 0, 0, 0.25], ["Ca", "4f", "1/3", "2/3", 0.6135], ["Sb", "2a", 0, 0, 0], ["B", "2c", "1/3", "2/3", 0.25], ["O", "6h", 0.4879, 0.9758, 0.25]], "relaxed_in": "r²SCAN", "starting_structure": "a calculated one, made by putting other elements into a structure from the Materials Project or the Crystallography Open Database and relaxing it with the learned potential PET-OMat"}, "values": {"host_band_gap_eV": 2.89, "stable_charges": [0, -1], "further_charges_may_be_stable": true, "transition_levels": [{"charges": "0/-1", "above_valence_band_eV": 0.56, "below_conduction_band_eV": 2.33, "kind": "hole localised at the defect"}], "formation_energy_with_fermi_level_at_valence_band_top_eV": {"0": 1.77, "-1": 2.33}, "formation_energy_with_fermi_level_in_mid_gap_eV": 0.89, "growth_for_these_energies": {"favours_the_defect": "most", "chemical_potentials_from_elements_at_0_K_eV": {"N": -1.26, "O": -4.24}, "in_equilibrium_with": ["elemental Sb", "solid Ca₄Sb₂O from the Materials Project", "solid BN from the Materials Project", "solid CaO from the Materials Project"]}, "unpaired_electrons": {"0": 1, "-1": 0}, "capture_of_a_carrier": {"charge_before": 0, "captures": "electron", "zero_phonon_line_eV": 2.33, "relaxation_energy_eV": 0.74, "mean_phonon_energy_meV": 69, "huang_rhys_factor": 10.8, "classical_barrier_to_nonradiative_capture_eV": 0.84, "emission_peak_if_radiative_eV": 1.59, "emission_width_at_300_K_eV": 0.57}}, "ground_state": {"method": "r²SCAN", "program": "our DFT code", "energy_above_hull_meV_per_atom": 0, "magnetic_order": "none"}, "notes_on_the_results": {"notes": ["Aligned by the mean electrostatic potential, HSE06's valence-band top lies 0.21 eV below r²SCAN's, and its conduction-band bottom 0.16 eV above r²SCAN's, whose gap is 2.53 eV with the supercell's settings. These values leave out spin–orbit coupling, which narrows the ground state's gap by 0.16 eV. Unless it is said below, a deep level stays put while those edges move, so its depth changes by that edge's shift.", "The formation energies and levels are from single points in our DFT code with r²SCAN, at the same k-point, on the structures that VASP relaxed: the perfect cell's and the defect's at a charge of −1, and also as the trapped hole distorts it. The elements' energies are our DFT code's too, as the chemical potentials are. The structures, the spins, the orbitals that decide which states count and the relaxation that follows a capture are VASP's. So are r²SCAN's own gap and band edges above, and the energy by which the perfect crystal traps a carrier, which therefore compares only roughly with the energies here.", "At the level (0/−1) the hole is localised on a single N (one with 1 B and 4 Ca neighbours). Its energy is taken from the orbital that it empties, in the distorted cell with that orbital filled, since r²SCAN would spread it out, and moves with the valence-band top from r²SCAN to HSE06. It isn't known whether the defect can turn positive, since no starting structure put a second hole into the first one's distortion.", "At a charge of −1, it has 1 B at 1.39 Å, where O had 1 B at 1.37 Å. At a charge of 0 the defect has the localised hole. 64% of its orbital is on one N, with 7% on one O nearby. The N's bond to B, of 1.39 Å, lengthens by 0.01 Å, and its 4 bonds to Ca, of 2.29 to 2.44 Å, lengthen by between 0.11 and 0.19 Å.", "At a charge of 0 the defect can capture an electron from the conduction-band bottom, which frees 2.33 eV. The atoms then move, by 2.0 amu^½ Å in mass-weighted distance, and give 0.74 eV to phonons, so the emission peaks at 1.59 eV. Of that relaxation, 0.20 eV is the correction for the cell's size, mostly for the ions' polarisation beyond it. The motion and its forces are only those within the cell. By the forces that set off that motion, the phonons' mean energy is 69 meV, and so the Huang–Rhys factor is 11. That makes the band 0.53 eV wide at half its height in the cold, and 0.57 eV at 300 K. The two states' parabolas cross 0.84 eV up, which is the classical barrier to capture without light. Any error in HSE06's gap passes into these energies. Stiff modes rule the phonons' mean energy, so the Huang–Rhys factor is a lower bound. In our tests in GaN, this method's emission peaks were 0.15 to 0.9 eV too low.", "By this method a hole also traps itself in the perfect crystal, by perhaps 0.22 eV, so no more than the rest of its depth binds it to the defect.", "N₂ and O₂ are taken as no richer than at 1000 K and 1 bar, and all else is at 0 K. With the Fermi level less than 0.56 eV below the conduction-band bottom its energy is below zero, so it would form until it had pushed the Fermi level back.", "Only the nearest neighbours are listed, so longer bonds may be left out. HSE06 often makes so wide a gap too narrow, by a few tenths of an eV or, in the widest, by over 2 eV, so levels may lie further from one edge or both than is given, and one just inside the true gap may be missed. The edges' error also passes into the formation energies of charged states, and of those with a shallow or localised carrier."]}, "run_times": {"this_property": ["Our DFT code, r²SCAN single point (16 atoms, 50 k-points): 10 s on 4 vCPUs (Intel Xeon).", "Our DFT code, HSE06 single point with band energies (16 atoms, 50 k-points, bands at 1 k-point): 49 s on 16 vCPUs (Intel Xeon).", "Our DFT code, r²SCAN single point with band energies (16 atoms, 108 k-points, bands at 4 k-points): 16 s on 4 vCPUs (Intel Xeon).", "Our DFT code, r²SCAN DFPT Γ-point phonons, permittivity and Born charges with their ground state (16 atoms, 81 k-points, further k-points of its own for the field's response): 46 s on 16 vCPUs (AMD EPYC).", "pydefect, finite-size charge corrections, 17 runs: 2 to 4 s each on 4 vCPUs, summing to 47 s.", "Our DFT code, r²SCAN single point, 3 runs (64 atoms, 1 k-point): from 28 s to 37 s (charged cell) on 4 vCPUs (Intel Xeon), summing to 99 s.", "Our DFT code, r²SCAN single point with band energies (16 atoms, 108 k-points, bands at 14 k-points): 18 s on 4 vCPUs (Intel Xeon).", "Its runs, timed or not, include those on the perfect crystal, and any on an element, but not those behind its hull of competing phases."]}}